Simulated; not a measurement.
{"formula": "BaAuF", "space_group": "Cmcm", "property": "Bader charges", "method": {"name": "r²SCAN+rVV10, with Bader's analysis of the density", "program": "our DFT code", "known_error": "In our tests on over 100 crystals, our DFT code's and VASP's mean charges of an element differed by 0.01 e in the median, and by about 0.3 e at most, in perchlorates, where our DFT code's match a calculation with all the electrons."}, "notes": ["A Bader charge is not an oxidation state: in a salt it's usually smaller, and in an alloy it also counts how the atoms share the space.", "Our own script averages the atoms' charges, and gives any maximum of the density on a bond between two like atoms of a non-metal or metalloid to those atoms.", "Electrons between the atoms, as in an electride, count as an atom's unless the density has a maximum there.", "The values leave out spin–orbit coupling.", "The remaining notes are on the crystal's structure and ground state.", "The ground state's two gaps alone don't show whether spin–orbit coupling has inverted the bands."], "caution": "The crystal's structure or ground state is in some doubt; see the notes after the results.", "values": {"mean_charges_e": {"Ba": 1.57, "Au": -0.71, "F": -0.86}, "mean_basin_volumes_Å3": {"Ba": 24.5, "Au": 32.7, "F": 14.5}}, "structure": {"cell": {"a": 4.235, "b": 14.663, "c": 4.616}, "sites": [["Ba", "4c", 0, 0.1517, 0.25], ["Au", "4c", 0, 0.4487, 0.25], ["F", "4c", 0, 0.7545, 0.25]], "relaxed_in": "r²SCAN+rVV10", "starting_structure": "a calculated one from the Alexandria database"}, "ground_state": {"method": "r²SCAN+rVV10", "program": "our DFT code", "energy_above_hull_meV_per_atom": 87, "magnetic_order": "none"}, "notes_on_the_results": {"notes": ["The remaining notes are on the crystal's structure and ground state.", "The ground state's bands, in r²SCAN+rVV10, touch or overlap only slightly, and that functional can close a real gap."]}, "run_times": {"this_property": ["Our DFT code, r²SCAN+rVV10 single point with Bader charges (6 atoms, 280 k-points): 16 s on 4 vCPUs (AMD EPYC)."]}}